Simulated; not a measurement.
{"reaction": "[Co(H₂O)₆]²⁺ + HO₂⁻ ⇌ [Co(HO₂)(H₂O)₅]⁺ + H₂O", "what": "Binding of HO₂⁻, to give Co(II) with 1 × peroxide, at a net charge of +1", "ligand": {"name": "peroxide", "as_a_neutral_molecule": "H₂O₂", "SMILES_without_its_movable_protons,_and_with_its_donors_numbered": "[O-:1][O-:2]"}, "about": "An equilibrium in water at 25 °C and infinite dilution, of the sort that decides what wet etches, cleans and polishes dissolve and keep in solution. A complex here has one central atom, and is given in its lowest form found, with whatever number of bound waters that has. Ions and ligands are crossed to fill series, so many of these species would really precipitate, polymerise or react further, or form too slowly to be seen, and none of that is considered.", "series": ["Binding of HO₂⁻, to give M(II) with 1 × peroxide, at a net charge of +1", "Binding of L, with a charge of −1, to give Co(II) with 1 × L, at a net charge of +1", "Binding of HO₂⁻, to give Co(II) with n × peroxide, at a net charge of +2 − n"], "method": {"solvent": "There are two models of the water, both inside a continuum. The fuller one gives each solute 12 explicit outer waters, beyond any that are bound to its centre. The other has no outer waters. The continuum has no hydrogen bonds, and hydrates small or highly charged ions too weakly, so without outer waters a reaction that neutralises charge is often too favourable by many powers of ten.", "structures": "The learned potential OrbMol-v2, with a cheap continuum and corrections from DFT, searched the number of bound waters, the donors, the protons' places, the shape and the conformation. The lowest forms were then relaxed in B3LYP-D4 by PySCF, in C-PCM water with SMD's radii, with def2-SVP on H to F, def2-TZVP on heavier atoms (less the main groups' f functions), and diffuse functions on N, chalcogens and halogens. They were ranked by their free energy in ωB97M-V, the main method, less 8 kJ/mol for each bound water, which is our estimate of its gain from outer waters. The lowest was given outer waters, as were any close second and any likely form with one or two more bound waters, which may last only among outer ones. The lowest of those was then taken, by that method and the potential's vibrations, or by DFT's own where those were in doubt. It's used in every method. The model with no outer waters uses the form from which that cluster was begun, which needn't be its own lowest. Except under its clusters, a species is described below as it is with no outer waters.", "outer_waters": "The learned potential searched about 250 arrangements of the outer waters on that form, and B3LYP-D4 relaxed the whole of the likeliest cluster in which the solute keeps its protons and ligands. Its vibrations are from one-sided differences of DFT's forces, less the potential's estimate of their anharmonic error. A solute X has the chemical potential of X(H₂O)₁₂, less that of (H₂O)₁₂ at a twelfth of the liquid's concentration. One minimum so stands for the liquid's many arrangements. Bound waters may come off as it relaxes, which leaves more than 12 outer ones, and those further ones are subtracted at water's own chemical potential. The solute's conformation isn't searched again among the waters, so it may keep an inner hydrogen bond that they would really open. A free ligand, or an ion with only water's ligands, usually has the mean of two or three independent searches. Any CCSD(T) value with outer waters is ωB97M-V's, plus what CCSD(T) changes in the reaction without them, in which each proton is for this counted as H₃O⁺ less H₂O. There is none if a species has another form among the waters.", "free_energies": "All methods share the terms for nuclear motion: a rigid rotor with B3LYP-D4's unscaled harmonic vibrations, from differences of its forces, with Grimme's free-rotor entropy for modes under about 100 cm⁻¹. Small imaginary wavenumbers, which waters' nearly free turns often give, count as real. The terms include the spin's multiplicity and the symmetry number, which for a complex and its clusters is that of its donors on the nearest ideal polyhedron, halved if it's chiral and its ligand isn't. A linear complex has the whole molecule's, if that is larger. Other forms, conformers and orbital degeneracy aren't counted. Solutes are at 1 mol/L, and water is the pure liquid.", "energies": "Final energies are single points by PySCF, in the def2-TZVPD basis with density fitting, in SMD's continuum of water at 25 °C, with SMD18's radii for Br and I and at least 2 Å for each metal. Elements past Kr have def2's scalar-relativistic core potentials, and there is no other relativity, no spin–orbit coupling and no counterpoise correction. The second continuum is C-PCM, with 1.2 times the van der Waals radii (1.32 Å for H, and at least 2.4 Å for metals) and no surface tensions. The values in a vacuum are on the same structures. There most ions with two or more negative charges don't bind their last electrons, which only the basis holds in. Open shells are unrestricted. Several fillings of the centre's open shell were tried where its levels lie close.", "water": "With outer waters, a water molecule's chemical potential is the step from (H₂O)₁₂ to (H₂O)₁₃, by the means of about 16 searches of each. Without them, it's that of one molecule in the continuum, at 55.34 mol/L.", "properties": "Charges, spins and Wiberg's bond orders are of ωB97M-V's orbitals in SMD, in intrinsic atomic orbitals that are built on the free atoms' Hartree–Fock orbitals. The frontier levels are that calculation's too, where the lowest empty one is often a diffuse state, and the dipole is about the centre of mass.", "tests": "Of 464 species that were searched again with twice the starts, 13 came out over 14 kJ/mol lower with outer waters, which is 2.5 powers of ten in a constant, and 13 as much higher. The largest fall was 25 kJ/mol. Of 925 searches of outer waters on ions that had several, 1 ended over 25 kJ/mol above their middle one, or the lower of two. Such a stray is left out, but wouldn't be noticed in a complex with a ligand, which nearly always has only one. In 189 reactions with no outer waters, ωB97M-V/def2-QZVPPD was 2.9 kJ/mol from the main method on average (4.2% of their free energies' mean size). In 189 reactions with no outer waters, ωB97M-V by Psi4 was 0.9 kJ/mol from the main method on average (1.3% of their free energies' mean size).", "runs": "The runs below include those on rival forms, whose warnings needn't apply to the forms that are used."}, "results": [{"model": "with 12 outer waters", "equation": "[Co(H₂O)₆]²⁺ + HO₂⁻ ⇌ [Co(HO₂)(H₂O)₅]⁺ + H₂O", "known_error": "Against 553 binding constants that were measured, or follow from measured constants, ωB97M-V's values with 12 outer waters were 2.5 powers of ten off on average (50% of their mean size), with a mean error of +1.8. The other methods' average misses were: PBE0-D3(BJ) 3.3, r²SCAN-D4 2.9, CCSD(T) 2.5 (on 131). Between like-charged cases that differ only in the ion or the ligand, the 2741 changes were off by 67% of their measured mean size, and 92% of the 1754 of a power of ten or more had the right sign. Within one oxidation state, the 2708 changes were off by 67% of their measured mean size, and 92% of the 1736 of a power of ten or more had the right sign. The check of ωB97M-V, whose marks were 2 powers of ten, 50% and 85%, was missed. For the 172 with a ligand that we class, like this one, as binding by two donors, the mean error was +2.3, with a standard deviation of 1.8. For the 137 with this case's charges, the mean error was +1.3, with a standard deviation of 2.0. For the 52 with this ion, the mean error was +2.8, with a standard deviation of 2.4. Too few have this ligand to give an error for those.", "scatter": "Independent searches of one solute's outer waters scatter by about 6 kJ/mol, which here is a standard deviation of about 1.3 in the value.", "log₁₀ K of binding": {"ωB97M-V": 5.6, "PBE0-D3(BJ)": 5.9, "r²SCAN-D4": 6.7}, "agreement": "The 3 methods agree in sign, and span 1.1, or 20% of ωB97M-V's value. They share the structures and the model of the water, whose errors aren't in that spread."}, {"model": "with no outer waters", "equation": "[Co(H₂O)₆]²⁺ + HO₂⁻ ⇌ [Co(HO₂)(H₂O)₅]⁺ + H₂O", "known_error": "Against 553 binding constants that were measured, or follow from measured constants, ωB97M-V's values with no outer waters were 9.3 powers of ten off on average (185% of their mean size), with a mean error of +9.3. The other methods' average misses were: PBE0-D3(BJ) 10.0, r²SCAN-D4 10.1, LC-ωPBE-D3(BJ) 10.4, CCSD(T) 9.1 (on 188). Between like-charged cases that differ only in the ion or the ligand, the 2741 changes were off by 121% of their measured mean size, and 93% of the 1754 of a power of ten or more had the right sign. Within one oxidation state, the 2708 changes were off by 120% of their measured mean size, and 93% of the 1736 of a power of ten or more had the right sign. The check of ωB97M-V, whose marks were 2 powers of ten, 50% and 85%, was missed. For the 172 with a ligand that we class, like this one, as binding by two donors, the mean error was +9.8, with a standard deviation of 4.6. For the 137 with this case's charges, the mean error was +7.7, with a standard deviation of 4.2. For the 52 with this ion, the mean error was +7.8, with a standard deviation of 5.1. Too few have this ligand to give an error for those.", "log₁₀ K of binding": {"ωB97M-V": 11.0, "PBE0-D3(BJ)": 11.5, "r²SCAN-D4": 14.3, "LC-ωPBE-D3(BJ)": 11.1}, "agreement": "The 4 methods agree in sign, and span 3.3, or 30% of ωB97M-V's value. They share the structures and the model of the water, whose errors aren't in that spread.", "in_another_continuum": {"ωB97M-V in C-PCM": 18.0}}], "free_energy's_parts_kJ_per_mol": {"ωB97M-V energy in a vacuum": -991.6, "ωB97M-V SMD solvation": 913.7, "B3LYP-D4 nuclear motion, with spin and symmetry": 15.1, "total with no outer waters": -62.8, "ωB97M-V change to the model with outer waters": 30.6, "total with 12 outer waters": -32.2}, "species": [{"species": "[Co(H₂O)₆]²⁺", "spin": "quartet", "spins_tried": ["quartet"], "ωB97M-V_⟨S²⟩": 3.754, "coordination_number": 6, "shape": "octahedral", "bonds_to_the_centre": [{"donor": "H₂O", "B3LYP-D4_lengths_Å": [2.112, 2.113, 2.113, 2.126, 2.126, 2.126], "ωB97M-V_bond_orders": [0.16, 0.16, 0.16, 0.16, 0.16, 0.16]}], "ωB97M-V_charges_e": {"Co": 1.44, "H₂O, on average": 0.09}, "ωB97M-V_spin_on_the_centre": 2.8, "most_positive_proton": {"on": "O", "ωB97M-V_charge_e": 0.436, "B3LYP-D4_bond_length_Å": 0.971}, "ωB97M-V_levels_eV": {"highest filled": -10.672, "lowest empty": 0.311}, "ωB97M-V_dipole_D": 8.37, "ωB97M-V_SMD_solvation_energy_kJ_per_mol": -928.8, "B3LYP-D4_zero_point_energy_kJ_per_mol": 384.8, "B3LYP-D4_symmetric_stretch_of_the_bonds_to_the_centre_cm⁻¹": 346, "symmetry_number": 24, "searched": {"relaxations by the learned potential": 396, "constitutions ranked by DFT": 13, "forms that DFT began to relax": 12}, "other_forms": [{"form": "[Co(H₂O)₅]²⁺", "spin": "quartet", "shape": "trigonal bipyramidal", "donors": {"H₂O": 5}, "free_energy_above_it_with_no_outer_waters_kJ_per_mol": {"ωB97M-V": 27.5, "PBE0-D3(BJ)": 23.6, "r²SCAN-D4": 29.8, "LC-ωPBE-D3(BJ)": 21.7}}], "its_clusters_with_outer_waters": [{"hydrogen_bonds_given_to_the_outer_waters": 12, "hydrogen_bonds_taken_from_them": 6, "ωB97M-V_charge_on_them_e": 0.52, "B3LYP-D4_bonds_to_the_centre_Å": {"H₂O": [2.138, 2.142, 2.143, 2.153, 2.156, 2.156]}, "ωB97M-V_chemical_potential_less_that_with_no_outer_waters_kJ_per_mol": -12.3}, {"hydrogen_bonds_given_to_the_outer_waters": 12, "hydrogen_bonds_taken_from_them": 3, "ωB97M-V_charge_on_them_e": 0.63, "B3LYP-D4_bonds_to_the_centre_Å": {"H₂O": [2.072, 2.134, 2.137, 2.148, 2.15, 2.172]}, "ωB97M-V_chemical_potential_less_that_with_no_outer_waters_kJ_per_mol": -23.4}, {"hydrogen_bonds_given_to_the_outer_waters": 12, "hydrogen_bonds_taken_from_them": 4, "ωB97M-V_charge_on_them_e": 0.59, "B3LYP-D4_bonds_to_the_centre_Å": {"H₂O": [2.073, 2.13, 2.151, 2.156, 2.162, 2.167]}, "ωB97M-V_chemical_potential_less_that_with_no_outer_waters_kJ_per_mol": -14.9}]}, {"species": "HO₂⁻", "spin": "singlet", "the_ligands'_movable_protons_are_on": {"O": 1}, "most_positive_proton": {"on": "O", "ωB97M-V_charge_e": 0.394, "B3LYP-D4_bond_length_Å": 0.971}, "ωB97M-V_most_negative_donor's_charge_e": -0.85, "ωB97M-V_levels_eV": {"highest filled": -8.121, "lowest empty": 1.699}, "ωB97M-V_dipole_D": 3.72, "ωB97M-V_SMD_solvation_energy_kJ_per_mol": -365.7, "B3LYP-D4_zero_point_energy_kJ_per_mol": 34.9, "symmetry_number": 1, "searched": {"relaxations by the learned potential": 88, "constitutions ranked by DFT": 1, "forms that DFT began to relax": 3}, "its_clusters_with_outer_waters": [{"hydrogen_bonds_given_to_the_outer_waters": 1, "hydrogen_bonds_taken_from_them": 5, "ωB97M-V_charge_on_them_e": -0.4, "ωB97M-V_chemical_potential_less_that_with_no_outer_waters_kJ_per_mol": -34.4}, {"hydrogen_bonds_given_to_the_outer_waters": 1, "hydrogen_bonds_taken_from_them": 5, "ωB97M-V_charge_on_them_e": -0.4, "ωB97M-V_chemical_potential_less_that_with_no_outer_waters_kJ_per_mol": -32.3}, {"hydrogen_bonds_given_to_the_outer_waters": 1, "hydrogen_bonds_taken_from_them": 4, "ωB97M-V_charge_on_them_e": -0.36, "ωB97M-V_chemical_potential_less_that_with_no_outer_waters_kJ_per_mol": -36.6}]}, {"species": "[Co(HO₂)(H₂O)₅]⁺", "spin": "quartet", "spins_tried": ["quartet"], "ωB97M-V_⟨S²⟩": 3.756, "coordination_number": 6, "shape": "octahedral", "opposite_each_other": ["H₂O and H₂O", "H₂O and H₂O", "H₂O and O of HO₂"], "bonds_to_the_centre": [{"donor": "O of HO₂", "B3LYP-D4_lengths_Å": [1.951], "ωB97M-V_bond_orders": [0.34]}, {"donor": "H₂O", "B3LYP-D4_lengths_Å": [2.138, 2.156, 2.157, 2.187, 2.191], "ωB97M-V_bond_orders": [0.15, 0.14, 0.14, 0.14, 0.13]}], "ωB97M-V_charges_e": {"Co": 1.4, "HO₂": -0.75, "H₂O, on average": 0.07}, "ωB97M-V_spin_on_the_centre": 2.76, "the_ligands'_movable_protons_are_on": {"O": 1}, "most_positive_proton": {"on": "O", "ωB97M-V_charge_e": 0.433, "B3LYP-D4_bond_length_Å": 0.971}, "ωB97M-V_levels_eV": {"highest filled": -9.13, "lowest empty": 0.48}, "ωB97M-V_dipole_D": 8.76, "ωB97M-V_SMD_solvation_energy_kJ_per_mol": -349.9, "B3LYP-D4_zero_point_energy_kJ_per_mol": 364.1, "symmetry_number": 4, "searched": {"relaxations by the learned potential": 528, "constitutions ranked by DFT": 47, "forms that DFT began to relax": 13}, "other_forms": [{"form": "[Co(HO₂)(H₂O)₄]⁺", "spin": "quartet", "shape": "trigonal bipyramidal", "donors": {"O of HO₂": 1, "H₂O": 4}, "the_ligands'_movable_protons_are_on": {"O": 1}, "free_energy_above_it_with_no_outer_waters_kJ_per_mol": {"ωB97M-V": 11.8, "PBE0-D3(BJ)": 4.7, "r²SCAN-D4": 9.0, "LC-ωPBE-D3(BJ)": 3.0}}], "B3LYP-D4_harmonic_wavenumbers_cm⁻¹": "65 73 78 95 108 115 121 130 134 138 140 158 168 194 226 230 244 274 284 307 314 354 379 396 416 420 432 509 523 536 545 551 763 885 1283 1576 1577 1579 1581 1586 3490 3746 3754 3755 3756 3757 3804 3829 3829 3831 3831", "B3LYP-D4_atoms_Å": "Co 0.000 0.000 0.000; O -1.941 -1.661 1.208; O -1.289 -1.462 -0.089; O -0.881 0.891 -1.798; O -1.260 0.922 1.532; O 1.373 -0.932 -1.379; O 1.196 1.772 0.043; O 1.180 -0.723 1.654; H -2.848 -1.898 0.950; H -1.121 1.827 -1.701; H -1.708 0.444 -2.041; H -1.806 0.119 1.695; H -1.872 1.592 1.190; H 1.502 -0.444 -2.208; H 2.266 -1.087 -1.032; H 1.236 2.307 -0.766; H 1.007 2.397 0.761; H 1.216 -1.691 1.720; H 0.860 -0.423 2.520", "its_clusters_with_outer_waters": [{"hydrogen_bonds_given_to_the_outer_waters": 9, "hydrogen_bonds_taken_from_them": 5, "ωB97M-V_charge_on_them_e": 0.3, "B3LYP-D4_bonds_to_the_centre_Å": {"O of HO₂": [2.007], "H₂O": [2.107, 2.115, 2.19, 2.195, 2.212]}, "ωB97M-V_chemical_potential_less_that_with_no_outer_waters_kJ_per_mol": -29.7}], "the_first_cluster's_B3LYP-D4_atoms_Å": "Co 0.000 0.000 0.000; O -1.818 -2.191 0.705; O -1.121 -1.607 -0.436; O -1.228 1.208 -1.388; O -1.358 0.331 1.685; O 1.394 -0.348 -1.552; O 1.037 1.766 0.497; O 1.340 -1.027 1.403; H -2.430 -2.840 0.261; H -0.728 1.657 -2.112; H -1.855 0.596 -1.851; H -1.888 -0.489 1.641; H -1.970 1.063 1.446; H 1.137 -0.411 -2.502; H 2.013 -1.093 -1.359; H 1.386 2.277 -0.277; H 0.552 2.421 1.058; H 1.014 -1.929 1.654; H 1.460 -0.544 2.234; O -1.258 -2.230 -4.252; H -0.986 -2.880 -3.554; H -1.481 -2.749 -5.039; O 1.511 -4.569 -0.530; H 1.883 -5.455 -0.408; H 1.077 -4.335 0.327; O -0.675 -3.665 -2.033; H 0.112 -4.140 -1.694; H -0.748 -2.866 -1.433; O 0.293 -3.505 1.685; H -0.586 -3.137 1.402; H 0.146 -3.945 2.535; O 0.198 2.200 -3.493; H 0.366 1.316 -3.904; H -0.226 2.746 -4.171; O -0.409 3.618 1.901; H -0.494 3.413 2.844; H -1.273 3.357 1.504; O -2.814 -0.790 -2.342; H -2.295 -1.204 -1.601; H -2.432 -1.208 -3.140; O -3.090 -4.107 -0.721; H -3.810 -3.797 -1.291; H -2.297 -4.139 -1.306; O -2.559 2.546 0.568; H -2.180 2.190 -0.273; H -3.472 2.808 0.380; O 0.691 -0.368 -4.204; H 1.403 -0.604 -4.817; H -0.018 -1.053 -4.326; O 1.970 3.168 -1.638; H 1.413 2.845 -2.385; H 2.875 2.909 -1.866; O 3.075 -2.262 -0.581; H 2.610 -3.130 -0.612; H 2.798 -1.881 0.274"}], "run_times": ["a search by a learned potential (OrbMol-v2, with a cheap continuum), with single points by B3LYP-D4 in C-PCM water in PySCF, 6 runs (3 to 22 atoms): 18 to 381 s each on 8 vCPUs (AMD EPYC).", "relaxation of the likeliest forms by B3LYP-D4 in C-PCM water, in PySCF, 5 runs (19 to 22 atoms): 438 to 1,669 s each on 8 vCPUs (AMD EPYC, Intel Xeon).", "a search by a learned potential (OrbMol-v2, with a cheap continuum), with single points and forces by B3LYP-D4 in C-PCM water in PySCF, 3 runs (19 to 22 atoms): 264 to 497 s each on 8 vCPUs (AMD EPYC).", "relaxation of the likeliest forms by B3LYP-D4 in C-PCM water, in PySCF, 2 runs (3 atoms): 17 to 31 s each on 4 vCPUs (AMD EPYC).", "vibrations by B3LYP-D4 in C-PCM water, in PySCF, 2 runs (3 atoms): 5 to 7 s each on 4 vCPUs (AMD EPYC).", "def2-TZVPD single points in PySCF, in four functionals in SMD water, and in ωB97M-V also in C-PCM and a vacuum, 11 runs (3 to 19 atoms): 11 to 741 s each on 4 vCPUs (AMD EPYC, Intel Xeon).", "vibrations by B3LYP-D4 in C-PCM water, in PySCF, 4 runs (16 to 19 atoms): 251 to 477 s each on 16 vCPUs (AMD EPYC, Intel Xeon).", "a search of outer waters by a learned potential (OrbMol-v2, with a cheap continuum), 7 runs (39 to 55 atoms): 526 to 1,137 s each on 32 vCPUs (AMD EPYC).", "relaxation with outer waters by B3LYP-D4 in C-PCM water, in PySCF, 7 runs (39 to 55 atoms): 289 to 1,908 s each on 16 vCPUs (AMD EPYC, Intel Xeon).", "vibrations with outer waters by B3LYP-D4 in C-PCM water, in PySCF, 15 runs (39 to 55 atoms): 663 to 2,156 s each on 32 vCPUs (AMD EPYC, Intel Xeon).", "def2-TZVPD single points in PySCF, in three functionals in SMD water, 4 runs (55 atoms): 1,372 to 1,725 s each on 16 vCPUs (AMD EPYC, Intel Xeon).", "def2-TZVPD single points in PySCF, in three functionals in SMD water, 3 runs (39 atoms): 1,070 to 1,214 s each on 8 vCPUs (AMD EPYC)."]}